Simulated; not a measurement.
{"formula": "NaAmBO3", "space_group": "C2/m", "property": "Bader charges", "method": {"name": "r²SCAN, with Bader's analysis of the density", "program": "our DFT code", "known_error": "In our tests on over 100 crystals, our DFT code's and VASP's mean charges of an element differed by 0.01 e in the median, and by about 0.3 e at most, in perchlorates, where our DFT code's match a calculation with all the electrons."}, "notes": ["A Bader charge is not an oxidation state: in a salt it's usually smaller, and in an alloy it also counts how the atoms share the space.", "Our own script averages the atoms' charges, and gives any maximum of the density on a bond between two like atoms of a non-metal or metalloid to those atoms.", "Electrons between the atoms, as in an electride, count as an atom's unless the density has a maximum there.", "The values leave out spin–orbit coupling.", "The remaining notes are on the crystal's structure and ground state.", "Nearly all the compounds of Am from which the hull is built are copies of like elements' compounds, so a missing competing phase is likelier than usual.", "A partly filled 5f shell has several states in r²SCAN, and a calculation can end in one that is up to 0.1 eV per atom above the lowest, with another gap and another ranking of the magnetic orders. In our tests against measurement, r²SCAN bound trivalent americium too weakly, by about 0.8 eV for each Am atom, and tetravalent by 0.4. So it can make americium divalent where it really isn't.", "The ground state's moments on americium are the spins alone, without the orbital moments that spin–orbit coupling brings. In trivalent americium, the usual kind, the orbital moment cancels the spin, so americium may really have no moment.", "r²SCAN can give a metal moments that are too large, or that the real one lacks, and can choose the wrong order."], "caution": "The crystal's structure or ground state is in some doubt; see the notes after the results.", "values": {"mean_charges_e": {"Na": 0.87, "Am": 1.57, "B": 2.37, "O": -1.6}, "mean_basin_volumes_Å3": {"Na": 7.5, "Am": 20.6, "B": 1.7, "O": 14.6}}, "structure": {"cell": {"a": 9.208, "b": 5.416, "c": 6.023, "beta": 101.94}, "sites": [["Na", "2a", 0, 0, 0], ["Na", "2c", 0, 0, 0.5], ["Am", "4i", 0.3335, 0, 0.2641], ["B", "4i", 0.3334, 0, 0.7493], ["O", "4i", 0.2082, 0, 0.843], ["O", "8j", 0.1047, 0.2811, 0.3037]], "relaxed_in": "r²SCAN", "starting_structure": "a guess, made by putting other elements into another crystal's structure, with its cell estimated from like compounds, by learned potentials and a fit to DFT's volumes"}, "ground_state": {"method": "r²SCAN", "program": "our DFT code", "energy_above_hull_meV_per_atom": 34, "magnetic_order": "ferromagnetic", "kind_of_order_is_decided_in_this_method": false}, "notes_on_the_results": {"notes": ["The remaining notes are on the crystal's structure and ground state.", "The magnetic order is undecided, since the lowest states are too close to rank with confidence.", "r²SCAN puts the filled 5f levels of americium too high and the empty ones too low, which can close a gap, and then makes its magnetic order unreliable. Such salts are usually insulators, so the real crystal may well have a gap.", "Spin–orbit coupling takes the ground state's density of states at the Fermi level from 0.06 to 0.23 per eV per atom."]}, "run_times": {"this_property": ["Our DFT code, r²SCAN single point with Bader charges (12 atoms, 576 k-points, spin-polarised): 73 s on 16 vCPUs (Intel Xeon)."]}}